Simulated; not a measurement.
{"formula": "Ba5Sn3", "space_group": "I4/mcm", "property": "Seebeck coefficient against doping and temperature", "of": {"carriers": "holes"}, "method": {"name": "Boltzmann equation at a constant relaxation time, on r²SCAN's bands with spin–orbit coupling", "program": "The DFT code and BoltzTraP2 26.3.1", "known_error": "In our tests on six undoped semimetals at 300 K, it had the wrong sign in four, and missed the measured coefficients by 9 to 177 μV/K. In later tests with the DFT code on ScAs and WSi₂, whose bands overlap by over 1 eV, it had the right signs, and missed their small coefficients by up to 7 μV/K. Our only test on a doped crystal whose bands overlap by over 0.1 eV in r²SCAN was Cu₃SbSe₄, which is really a semiconductor, and there it missed measured coefficients by up to 340 μV/K. Our checks add no k-points between the lines that a note describes, so a value can occasionally be off by several times what they show, above all where many bands cross near an edge, as in a supercell."}, "notes": ["Each mass is that of one parabolic band with as many holes and the same conductivity or Seebeck coefficient. Those are of the holes alone, and count the undoped crystal's own among them.", "While one sign of carrier conducts, the coefficient depends on how the relaxation time changes with energy, and not on its length. The second set of values has scattering in proportion to the density of states, which in doped crystals missed measurements by more, nearly always falling short, and sometimes had the wrong sign. Among undoped semimetals it had the measured sign in CoSi, NbP, NbAs, TaAs and ScAs, but on r²SCAN's bands not in Fe₂VAl.", "Doping only moves the Fermi level in the static crystal's bands, which is crude at 10²¹ per cm³. Phonon drag and polarons are left out, and whether the crystal can be so doped or so heated isn't calculated."], "caution": "Some of these results are doubtful; see the notes after them.", "values": {"net_doping_per_cm3": [1e+18, 1e+19, 1e+20, 1e+21], "seebeck_coefficient_microvolt_per_K": {"300 K": [34, 35, 42, 15], "600 K": [36, 37, 45, 26], "900 K": [28, 29, 34, 32]}, "seebeck_coefficient_with_scattering_by_density_of_states_microvolt_per_K": {"300 K": [60, 60, 56, -11], "600 K": [70, 70, 67, -9], "900 K": [59, 59, 56, 1]}, "seebeck_coefficient_by_axis_microvolt_per_K": {"a": {"300 K": [52, 52, 56, 14], "600 K": [58, 59, 64, 25], "900 K": [52, 52, 55, 34]}, "c": {"300 K": [-68, -69, null, 94], "600 K": [-128, -129, -134, 70], "900 K": [-147, -147, -149, -20]}}, "conductivity_over_relaxation_time_1e18_per_ohm_m_s": {"300 K": [13, 13, 15, 39], "600 K": [17, 17, 18, 35], "900 K": [21, 21, 22, 30]}, "conductivity_over_relaxation_time_by_axis_1e18_per_ohm_m_s": {"a": {"300 K": [17, 17, 20, 57], "600 K": [23, 23, 25, 51], "900 K": [28, 28, 29, 44]}, "c": {"300 K": [5.9, 5.8, 4.7, 1.0], "600 K": [6.3, 6.2, 5.3, 1.8], "900 K": [7.5, 7.4, 6.7, 3.3]}}, "undoped_seebeck_coefficient_microvolt_per_K": {"300 K": 34, "600 K": 36, "900 K": 28}, "undoped_seebeck_coefficient_with_scattering_by_density_of_states_microvolt_per_K": {"300 K": 60, "600 K": 70, "900 K": 59}, "undoped_seebeck_coefficient_by_axis_microvolt_per_K": {"a": {"300 K": 52, "600 K": 58, "900 K": 52}, "c": {"300 K": -68, "600 K": -128, "900 K": -147}}, "undoped_conductivity_over_relaxation_time_1e18_per_ohm_m_s": {"300 K": 13, "600 K": 17, "900 K": 21}, "undoped_conductivity_over_relaxation_time_by_axis_1e18_per_ohm_m_s": {"a": {"300 K": 17, "600 K": 23, "900 K": 28}, "c": {"300 K": 5.9, "600 K": 6.3, "900 K": 7.5}}, "undoped_carriers_of_each_sign_per_cm3": {"300 K": 1.3e+20, "600 K": 2.1e+20, "900 K": 3.3e+20}, "fermi_level_below_the_valence_band_top_eV": {"300 K": [0.08, 0.09, 0.11, 0.32], "600 K": [0.1, 0.1, 0.12, 0.3], "900 K": [0.11, 0.11, 0.12, 0.27]}, "conductivity_mass_in_electron_masses": {"300 K": [0.43, 0.44, 0.45, 0.73], "600 K": [0.51, 0.51, 0.53, 0.83], "900 K": [0.67, 0.67, 0.69, 1.0]}, "seebeck_mass_in_electron_masses": {"300 K": [1.0, 1.0, 1.0, 0.5], "600 K": [0.9, 0.9, 0.88, 0.49], "900 K": [0.81, 0.81, 0.8, 0.56]}, "highest_power_factor_over_relaxation_time_1e10_W_per_m_K2_s": {"300 K": 3.4, "600 K": 6.3, "900 K": 4.7}, "doping_at_that_power_factor_per_cm3": {"300 K": 3e+20, "600 K": 4e+20, "900 K": 5e+20}, "seebeck_coefficient_at_that_power_factor_microvolt_per_K": {"300 K": 41, "600 K": 51, "900 K": 43}, "overlap_of_these_bands_eV": 0.22}, "structure": {"cell": {"a": 9.07, "c": 17.177}, "sites": [["Ba", "4c", 0, 0, 0], ["Ba", "16l", 0.1806, 0.6806, 0.1412], ["Sn", "4a", 0, 0, 0.25], ["Sn", "8h", 0.3857, 0.8857, 0]], "relaxed_in": "r²SCAN", "starting_structure": "a calculated one from the Materials Project"}, "ground_state": {"method": "r²SCAN", "program": "dft", "energy_above_hull_meV_per_atom": 16, "magnetic_order": "none"}, "notes_on_the_results": {"notes": ["The undoped crystal's own electrons and holes change the coefficient by 10 μV/K or more up to 10²⁰ per cm³ at 300 K, up to 10²⁰ at 600 K and up to 10²¹ at 900 K, and the second set's often at heavier doping and lower temperature too. Those values hang on the overlap, and on giving electrons and holes the same relaxation time. r²SCAN can close a real gap. HSE06 gives these bands no gap.", "The bands have an overlap of 0.22 eV, against an overlap of 0.23 eV without spin–orbit coupling. A narrow gap or an overlap can change much with the method, and these results with it.", "Within 0.3 eV of their top, the valence bands have maxima at the zone-boundary point k = (0.5, 0.5, 0) (2 valleys) and at the zone-boundary point k = (0.5, 0.5, 0.5) (2 valleys, 0.04 eV lower). Here k is in the reciprocal axes of the conventional cell. Valleys with a barrier of under 15 meV between them count as one. Where two bands cross, the interpolation can make the crossing look like a valley.", "The sums count the calculated bands' states within 1.2 eV of the band edges, with BoltzTraP2's limit on the Fermi function's argument (fd._FD_XMAX) set to 60. For the second set, our script finds the mean squared velocity at each energy in bins of 0.005 meV, on up to eight randomly shifted k-meshes.", "BoltzTraP2 interpolated the bands from 399 k-points that symmetry leaves distinct, and misses further points near the edges by about 2 meV. The crystal's lattice planes lie up to 8.6 Å apart, so each k-point near a band edge was put on a line of 12 across the zone, at right angles to those planes. As a check, the sums were repeated with lines of half as many, and with a Fourier series that is smoother from one line to the next, and on a coarser mesh of the interpolated bands, each time with other random shifts. That changes the given tables of Seebeck coefficients and conductivities by 5% or less, with a coefficient's size taken as at least 86 μV/K and at most 500. Any that it changes by over 5%, or doesn't give, is null, as is an axis's coefficient wherever its conductivity is. So is any mass or power factor that rests on one, or itself changes by over 10%, or whose best doping isn't settled.", "If the real crystal has a gap, even HSE06 may leave it too narrow or closed, since the structure was relaxed without one, which can move the bonds that set it.", "The undoped values hang on the overlap, and the coefficient above all on the assumption that electrons and holes have the same relaxation time.", "The values without an axis are for grains of all orientations side by side. It can conduct under 5% as well along c as it does at best, so the coefficient there is of little use, and a few carriers of the other sign can set it.", "The highest power factor is sought among the dopings of 10¹⁷ to 10²¹ per cm³ that give the coefficient the carriers' own sign, and leave the Fermi level within 0.5 eV of the overlap. At 300, 600 and 900 K its coefficient is under 100 μV/K in size, so the carriers' own conduction of heat would leave a poor thermoelectric."]}, "run_times": {"this_property": ["r²SCAN+SOC single point with band energies, 4 runs (16 atoms, 75 k-points): from 25 s (bands at 12 k-points) to 2.3 min (bands at 135 k-points) on 16 vCPUs (AMD EPYC), summing to 4.9 min.", "r²SCAN+SOC single point with band energies (16 atoms, 75 k-points, bands at 177 k-points): 6.2 min on 16 vCPUs (Intel Xeon).", "BoltzTraP2, band interpolation and Boltzmann transport, 4 runs (16 atoms, 22 bands): from 14 s to 43 s (both of those: 399 irreducible k-points) on 4 vCPUs (AMD EPYC), summing to 91 s.", "BoltzTraP2, band interpolation and search for valleys (16 atoms, 22 bands, 228 irreducible k-points): 3 s on 4 vCPUs (Intel Xeon).", "Together these used 3.1 vCPU-hours."]}}